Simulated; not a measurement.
{"material": "amorphous SiO₂/largely crystalline HfO₂ with an oxide layer of 75% Sn and 25% Tc", "family": "dipole layers between amorphous silica and largely crystalline hafnia", "design": {"dopant": "Tc", "codopant": "Sn", "share": 75}, "added_cations_1e14_per_cm2": {"Sn": 5.44, "Tc": 1.81}, "method": "Learned potentials made this structure. NEP89 quenched the two films, and PET-MAD relaxed them, and then, with every mass set to 25 u, melted the middle of the stack at 5000 K, held it at 3200 K for 4.5 ps, cooled it to 1400 K in 9 ps and then to 100 K, and relaxed it. r²SCAN at 500 eV (PAW, Γ point, dipole correction) then relaxed it for up to 12 steps, towards 0.12 eV/Å. Atoms tagged 0 stayed where the potentials put them, and those tagged 2 moved as one body. The undoped stacks' and crystalline oxides' values were calculated beforehand in the DFT code, with the same PAW files. A threshold shift is the vacuum step of a blank, which is the same stack with a layer of HfO₂, less this stack's. In trials with Tc alone, no chain of bonds joined the silica to the hafnia in 8 of 11 cells. The shift of such a cell is that of two separate faces with the oxide between them, and not of a bonded gate stack.", "check_against_measurements": "This method missed its check: for six elements, differences between mean shifts were 0.32 V off, where 0.25 was allowed and predicting no change gives 0.44. That supports a large change's direction, and not its size. The other quantities are unchecked. No measured shift was compared for Sn. No measured shift was compared for Tc.", "limits": "There is no silicon channel, gate metal or fixed charge, and the layer was put at the interface by hand. The potentials have no explicit long-range electrostatics. PET-MAD's energies favour large dipoles more than r²SCAN's do, so it probably exaggerates differences between layers. The slab's free faces can set its gap. The melt's height is fixed by an assumed volume for each oxide, which the added thickness mostly repeats.", "note": "This is one small glass. Its step scatters from glass to glass by 0.6 to 1.2 V, depending on the layer, so only the mean of many is a prediction. A state's shares are as the DFT code divides it among the atoms, and another division would give other shares.", "zero_of_the_shifts": "The blank only adds HfO₂ to HfO₂, which should shift nothing, yet its vacuum step lies 0.26 ± 0.05 V from that of the stack with no layer, for an unknown cause. So the zero of these shifts is unsure by about that much, and those from the blank were mostly more negative than the measured ones.", "threshold_shift_of_all_cells_V": {"mean": 0.016, "standard_error": 0.079, "cells": 110, "mean_from_the_stack_with_no_layer": 0.303}, "r2SCAN": {"vacuum_step_hafnia_less_silica_eV": -1.619, "slab_gap_eV": 1.353, "highest_filled_state_shares": {"Si": 0.07, "O": 0.92, "Hf": 0.0, "Sn": 0.0, "Tc": 0.0}, "lowest_empty_state_shares": {"Si": 0.0, "O": 0.48, "Hf": 0.03, "Sn": 0.0, "Tc": 0.49}, "threshold_shift_V": -0.473, "largest_force_left_eV_per_angstrom": 0.058, "dopants": {"Sn": {"effective_coordination_number": 4.89, "oxygen_bond_angstrom": 2.027, "share_of_its_oxygens_on_Si": 0.16, "share_of_its_oxygens_on_Hf": 0.76}, "Tc": {"effective_coordination_number": 4.35, "oxygen_bond_angstrom": 1.764, "share_of_its_oxygens_on_Si": 0.0, "share_of_its_oxygens_on_Hf": 0.7}}, "Si_O_Si_bridges": 43, "oxygens_on_one_Si": 9, "O_O_bonds": 0}, "structure_from_the_learned_potentials": {"cell_angstrom": [10.5, 10.5, 30.0], "elements": "Si O Si Si Si O O O O Si O O Si O O O O O Si O O Si O O Si Si O Si O Si O O O O Si O O Si O Si O O O Si Si O Si Si Si O Si O O O Si O O O O O O O O Si O O O O O Si O O O Hf Hf Hf Hf Hf Hf O Hf O Hf O O O O O Hf Hf O O O O Hf O O O Hf O O O O O Hf O O O O Hf Hf Hf Hf O O O O O O O O Hf O Hf O O O Hf O O O O Hf O O O O Hf O Hf O O Hf O Sn O O Sn O Sn O Tc O O Sn O O Tc O Sn O O O O O Sn O O O O O", "tags": "111101100011101111100011001001100010010001111001001111000110010000110111121221211111212122211222211112121211212212112211112112211122112222221222111111111111111111111111111", "positions_angstrom": [[9.352, 8.343, 11.744], [9.531, 9.944, 11.762], [6.416, 8.021, 11.67], [2.659, 7.882, 9.385], [8.864, 7.868, 6.357], [9.896, 1.992, 11.847], [2.116, 5.941, 13.141], [5.533, 2.681, 6.694], [7.373, 4.471, 6.054], [2.384, 2.802, 8.91], [5.84, 8.488, 17.675], [9.246, 3.943, 10.303], [5.126, 4.239, 11.548], [10.433, 10.126, 8.585], [3.311, 9.38, 9.403], [8.684, 1.105, 9.793], [9.326, 7.892, 10.186], [3.236, 1.62, 9.66], [8.007, 7.437, 9.378], [9.747, 3.645, 5.406], [7.304, 3.575, 8.499], [9.928, 2.061, 5.786], [6.698, 8.131, 10.075], [0.024, 7.528, 12.476], [4.35, 5.27, 8.814], [6.373, 3.944, 7.205], [2.116, 7.518, 10.882], [0.784, 9.171, 7.573], [3.167, 4.187, 8.695], [2.216, 4.358, 12.693], [0.799, 4.214, 11.924], [6.188, 0.344, 5.676], [8.029, 0.079, 7.521], [1.421, 7.861, 8.259], [0.01, 3.214, 10.965], [2.064, 2.247, 7.447], [4.922, 0.519, 8.028], [5.736, 1.277, 11.798], [10.311, 8.581, 6.436], [8.949, 4.845, 6.187], [3.718, 6.763, 8.894], [2.309, 3.135, 13.739], [7.872, 7.988, 12.385], [8.496, 4.523, 9.034], [4.143, 0.285, 9.435], [1.906, 10.106, 6.89], [2.13, 1.106, 6.313], [8.826, 0.853, 11.394], [5.07, 1.144, 6.528], [5.334, 5.141, 7.546], [7.247, 8.02, 18.402], [5.942, 4.754, 12.842], [5.177, 0.221, 10.685], [7.796, 5.868, 9.55], [7.746, 10.481, 5.915], [3.649, 1.097, 5.73], [9.071, 6.394, 5.682], [5.242, 5.095, 10.17], [10.292, 2.138, 19.832], [9.815, 1.931, 7.415], [0.899, 1.515, 5.315], [9.237, 1.5, 16.481], [9.45, 4.824, 7.744], [9.256, 0.728, 8.354], [8.181, 7.773, 7.842], [7.981, 8.925, 5.476], [3.51, 4.201, 11.749], [7.321, 0.893, 12.007], [8.751, 1.072, 5.198], [1.657, 7.348, 12.431], [5.059, 7.935, 12.333], [1.01, 2.859, 9.747], [2.324, 4.345, 18.771], [7.001, 9.235, 24.373], [3.821, 5.048, 20.55], [8.751, 6.651, 23.274], [5.249, 1.399, 23.271], [5.084, 10.416, 17.315], [5.249, 6.648, 23.275], [7.034, 6.378, 18.47], [6.237, 2.791, 18.825], [5.495, 5.999, 15.56], [6.715, 10.264, 20.67], [8.586, 0.564, 21.003], [1.748, 0.03, 24.742], [7.806, 4.053, 19.477], [0.004, 5.242, 22.795], [3.919, 6.572, 19.123], [0.0, 9.238, 24.374], [1.749, 6.649, 23.278], [10.496, 10.492, 22.79], [3.653, 0.307, 15.803], [1.614, 1.35, 21.2], [3.498, 10.487, 22.787], [0.0, 3.985, 24.375], [7.001, 2.512, 22.983], [1.747, 2.836, 24.799], [5.237, 6.4, 21.196], [8.498, 4.735, 17.482], [7.252, 8.523, 19.926], [1.956, 6.603, 21.103], [8.751, 8.086, 24.801], [2.211, 8.5, 13.445], [5.249, 0.028, 24.744], [6.971, 5.474, 20.605], [0.001, 7.768, 22.983], [4.789, 3.316, 15.382], [9.804, 6.433, 18.393], [8.748, 0.028, 24.748], [3.416, 0.476, 20.526], [8.751, 1.4, 23.273], [3.5, 9.235, 24.372], [10.485, 6.675, 20.331], [1.75, 8.089, 24.802], [10.043, 8.617, 19.972], [6.465, 0.638, 18.84], [7.002, 10.485, 22.788], [3.499, 7.761, 22.986], [5.216, 1.229, 21.12], [8.685, 6.388, 21.16], [10.37, 4.184, 17.169], [4.776, 6.614, 17.194], [10.499, 2.52, 22.981], [10.499, 0.028, 20.551], [8.672, 0.176, 14.298], [7.001, 7.762, 22.984], [8.747, 5.278, 24.745], [1.989, 0.672, 17.314], [4.601, 9.278, 20.53], [2.314, 1.932, 18.997], [5.25, 2.836, 24.798], [3.496, 5.235, 22.792], [10.405, 8.591, 17.792], [3.352, 10.16, 18.468], [6.997, 5.236, 22.79], [3.499, 2.512, 22.984], [5.248, 5.277, 24.748], [3.498, 3.984, 24.375], [8.751, 2.836, 24.801], [1.747, 1.401, 23.27], [5.456, 3.912, 20.566], [5.25, 8.087, 24.798], [7.0, 3.984, 24.373], [1.75, 5.279, 24.754], [6.422, 4.475, 14.765], [4.885, 1.194, 13.174], [7.509, 2.668, 14.411], [1.137, 5.659, 17.482], [1.065, 9.681, 16.271], [3.603, 3.614, 17.124], [0.215, 4.594, 19.965], [7.997, 1.267, 15.37], [2.942, 5.49, 16.567], [4.621, 1.934, 17.817], [2.12, 8.223, 15.358], [6.563, 0.433, 15.998], [0.629, 7.176, 16.197], [1.222, 3.125, 19.984], [7.254, 3.119, 17.189], [3.641, 1.912, 14.541], [5.661, 2.756, 11.167], [1.932, 9.515, 20.756], [3.706, 8.158, 16.444], [8.453, 8.619, 17.515], [0.412, 10.494, 18.5], [3.026, 8.07, 20.007], [5.025, 4.523, 18.153], [1.497, 7.462, 18.686], [2.272, 3.719, 21.248], [2.268, 2.391, 16.251], [8.055, 5.158, 15.633]]}, "structure_after_r2SCAN": {"cell_angstrom": [10.5, 10.5, 30.0], "elements": "Si O Si Si Si O O O O Si O O Si O O O O O Si O O Si O O Si Si O Si O Si O O O O Si O O Si O Si O O O Si Si O Si Si Si O Si O O O Si O O O O O O O O Si O O O O O Si O O O Hf Hf Hf Hf Hf Hf O Hf O Hf O O O O O Hf Hf O O O O Hf O O O Hf O O O O O Hf O O O O Hf Hf Hf Hf O O O O O O O O Hf O Hf O O O Hf O O O O Hf O O O O Hf O Hf O O Hf O Sn O O Sn O Sn O Tc O O Sn O O Tc O Sn O O O O O Sn O O O O O", "tags": "111101100011101111100011001001100010010001111001001111000110010000110111121221211111212122211222211112121211212212112211112112211122112222221222111111111111111111111111111", "positions_angstrom": [[9.341, 8.421, 11.75], [9.529, 10.019, 11.782], [6.41, 8.07, 11.673], [2.671, 7.899, 9.372], [8.864, 7.868, 6.357], [9.955, 2.072, 11.853], [2.092, 6.073, 13.154], [5.533, 2.681, 6.694], [7.373, 4.471, 6.054], [2.384, 2.802, 8.91], [6.045, 9.001, 17.524], [9.258, 3.977, 10.3], [5.247, 4.406, 11.545], [10.433, 10.126, 8.585], [3.34, 9.395, 9.421], [8.72, 1.146, 9.796], [9.308, 7.95, 10.2], [3.24, 1.636, 9.674], [8.008, 7.456, 9.383], [9.747, 3.645, 5.406], [7.304, 3.575, 8.499], [9.928, 2.061, 5.786], [6.691, 8.14, 10.078], [0.03, 7.643, 12.494], [4.35, 5.27, 8.814], [6.373, 3.944, 7.205], [2.106, 7.55, 10.863], [0.784, 9.171, 7.573], [3.167, 4.187, 8.695], [2.249, 4.519, 12.665], [0.9, 4.339, 11.795], [6.188, 0.344, 5.676], [8.029, 0.079, 7.521], [1.421, 7.861, 8.259], [0.048, 3.284, 10.942], [2.064, 2.247, 7.447], [4.922, 0.519, 8.028], [5.788, 1.397, 11.774], [10.311, 8.581, 6.436], [8.949, 4.845, 6.187], [3.718, 6.763, 8.894], [2.27, 3.243, 13.659], [7.863, 8.062, 12.396], [8.493, 4.537, 9.03], [4.161, 0.309, 9.444], [1.906, 10.106, 6.89], [2.13, 1.106, 6.313], [8.867, 0.942, 11.402], [5.07, 1.144, 6.528], [5.334, 5.141, 7.546], [7.438, 8.558, 18.282], [6.202, 5.065, 12.67], [5.222, 0.332, 10.678], [7.815, 5.887, 9.562], [7.746, 10.481, 5.915], [3.649, 1.097, 5.73], [9.071, 6.394, 5.682], [5.277, 5.164, 10.131], [10.502, 2.637, 19.662], [9.815, 1.931, 7.415], [0.899, 1.515, 5.315], [9.643, 2.004, 16.31], [9.45, 4.824, 7.744], [9.256, 0.728, 8.354], [8.181, 7.773, 7.842], [7.981, 8.925, 5.476], [3.669, 4.398, 11.916], [7.362, 1.023, 12.006], [8.751, 1.072, 5.198], [1.657, 7.47, 12.416], [5.049, 8.051, 12.329], [1.005, 2.861, 9.723], [2.586, 4.853, 18.712], [7.155, 9.808, 24.275], [3.871, 5.665, 20.533], [8.905, 7.224, 23.176], [5.403, 1.973, 23.173], [5.316, 10.945, 17.229], [5.403, 7.222, 23.177], [7.224, 6.919, 18.353], [6.44, 3.321, 18.694], [5.626, 6.592, 15.261], [6.88, 10.788, 20.585], [8.764, 1.091, 20.884], [1.902, 0.603, 24.644], [7.938, 4.624, 19.416], [0.158, 5.816, 22.696], [4.133, 7.053, 18.97], [0.154, 9.811, 24.275], [1.903, 7.223, 23.18], [10.65, 11.065, 22.691], [3.852, 0.765, 15.767], [1.765, 1.895, 21.093], [3.652, 11.06, 22.689], [0.154, 4.559, 24.277], [7.155, 3.086, 22.885], [1.901, 3.409, 24.701], [5.367, 6.981, 21.115], [8.707, 5.2, 17.427], [7.417, 9.058, 19.807], [2.146, 7.16, 20.976], [8.905, 8.66, 24.702], [2.257, 8.686, 13.329], [5.403, 0.601, 24.646], [7.092, 6.082, 20.475], [0.155, 8.341, 22.885], [4.921, 3.78, 15.142], [9.998, 6.935, 18.316], [8.902, 0.602, 24.65], [3.598, 1.01, 20.454], [8.905, 1.973, 23.175], [3.654, 9.809, 24.274], [10.646, 7.186, 20.242], [1.904, 8.663, 24.704], [10.224, 9.122, 19.862], [6.625, 1.162, 18.777], [7.156, 11.059, 22.69], [3.653, 8.335, 22.888], [5.388, 1.794, 21.023], [8.837, 6.938, 21.048], [10.591, 4.702, 17.063], [5.046, 7.087, 17.014], [10.653, 3.093, 22.882], [10.668, 0.519, 20.44], [8.826, 0.7, 14.222], [7.155, 8.336, 22.886], [8.901, 5.851, 24.647], [2.178, 1.151, 17.223], [4.801, 9.821, 20.442], [2.555, 2.434, 18.922], [5.404, 3.409, 24.7], [3.65, 5.808, 22.694], [10.601, 9.08, 17.67], [3.554, 10.636, 18.392], [7.151, 5.81, 22.692], [3.653, 3.086, 22.886], [5.402, 5.85, 24.649], [3.652, 4.557, 24.277], [8.905, 3.41, 24.703], [1.901, 1.975, 23.172], [5.48, 4.548, 20.258], [5.404, 8.66, 24.7], [7.154, 4.557, 24.275], [1.904, 5.852, 24.656], [6.552, 4.995, 14.623], [4.93, 1.338, 13.151], [7.753, 3.204, 14.388], [1.357, 6.164, 17.381], [1.297, 10.149, 16.149], [3.834, 4.117, 16.958], [0.425, 5.091, 19.835], [8.28, 1.818, 15.336], [3.14, 5.966, 16.443], [4.833, 2.462, 17.69], [2.311, 8.657, 15.25], [6.845, 0.993, 16.003], [0.801, 7.653, 16.102], [1.423, 3.62, 19.865], [7.678, 3.439, 17.188], [3.79, 2.283, 14.438], [5.727, 2.9, 11.209], [2.135, 10.03, 20.642], [3.86, 8.599, 16.372], [8.655, 9.141, 17.406], [0.623, 10.974, 18.395], [3.248, 8.639, 19.767], [5.444, 5.026, 17.666], [1.696, 7.963, 18.557], [2.359, 4.248, 21.207], [2.469, 2.875, 16.208], [8.126, 5.634, 15.631]]}, "run_times": ["melt and quench of 2 cells with the learned potential PET-MAD, 64 runs (171 atoms): 4,347 to 7,940 s each on 4 vCPUs (AMD EPYC).", "r²SCAN relaxation, 126 runs (171 atoms): 133 to 1,594 s each on 16 vCPUs (AMD EPYC, Intel Xeon).", "HSE06 single point, 4 runs (171 atoms): 742 to 1,314 s each on 16 vCPUs (AMD EPYC)."]}